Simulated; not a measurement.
{"formula": "KPt3AlO8", "space_group": "Cm", "property": "relaxed structure and formation energy", "method": {"name": "r²SCAN", "program": "our DFT code", "known_error": "On oxides and halides in our tests, it missed measured formation enthalpies by 0.07 eV per atom and volumes by 1% on average. Its competing phases and elements may have used any of our builds. Put on one zero, their energies agreed within 0.13 meV per atom in nine of ten, but about one magnetic run in fifty ended in another state."}, "notes": ["A learned potential took the relaxation's first steps, and DFT finished it. No distortion of lower symmetry was looked for, except any that an order of spins or orbitals brings, so the crystal may be unstable against one.", "The values with spin–orbit coupling rest on a further run, with no atom moved. All the others leave it out. In our tests on six compounds, our DFT code and VASP differed by 0.01 eV per atom on average in the coupling's effect on the formation energy.", "The hull is built from a list of measured and predicted phases of these elements, in the same method. Most of those were relaxed by a learned potential and then loosely by DFT, which in a few left the potential's cell as it was.", "In our tests the cohesive energies of 22 transition metals missed by 0.4 eV per atom on average, and a compound carries its elements' errors in proportion.", "A label such as Pt1 counts that element's sites, in the structure's order.", "The formation energy is relative to bcc K, fcc Pt, fcc Al and O₂ molecules.", "Our list of phases has no other structure of this formula, so none was compared.", "In our tests on compounds of Rh, Ir, Pd, Pt or Au with oxygen or a halogen, the gap in r²SCAN was typically 30 to 50% narrower than HSE06's, which may itself be too wide."], "caution": "Some of these results are doubtful; see the notes after them.", "structure": {"cell": {"a": 14.327, "b": 3.071, "c": 9.577, "beta": 133.84}, "sites": [["K", "2a", 0, 0, 0], ["Pt", "2a", 0.1302, 0, 0.8], ["Pt", "2a", 0.6599, 0, 0.4978], ["Pt", "2a", 0.8476, 0, 0.1728], ["Al", "2a", 0.3324, 0, 0.482], ["O", "2a", 0.0383, 0, 0.3371], ["O", "2a", 0.2871, 0, 0.635], ["O", "2a", 0.3451, 0, 0.3019], ["O", "2a", 0.332, 0, 0.0163], ["O", "2a", 0.6505, 0, 0.9602], ["O", "2a", 0.6095, 0, 0.6492], ["O", "2a", 0.709, 0, 0.3484], ["O", "2a", 0.94, 0, 0.621]], "relaxed_in": "r²SCAN", "before_relaxation": {"source": "a guess, made by putting other elements into another crystal's structure, and relaxing or resizing it with learned potentials", "space_group": "Cm", "cell": {"a": 14.093, "b": 3.085, "c": 9.952, "beta": 134.55}, "sites": [["K", "2a", 0, 0, 0], ["Pt", "2a", 0.136, 0, 0.7913], ["Pt", "2a", 0.6621, 0, 0.4909], ["Pt", "2a", 0.8408, 0, 0.161], ["Al", "2a", 0.3298, 0, 0.4624], ["O", "2a", 0.0376, 0, 0.339], ["O", "2a", 0.2927, 0, 0.6187], ["O", "2a", 0.3297, 0, 0.2763], ["O", "2a", 0.3393, 0, 0.0253], ["O", "2a", 0.6379, 0, 0.93], ["O", "2a", 0.6622, 0, 0.6938], ["O", "2a", 0.7012, 0, 0.334], ["O", "2a", 0.9399, 0, 0.5853]]}}, "values": {"formation_energy_eV_per_atom": -1.335, "energy_above_hull_meV_per_atom": 0, "cohesive_energy_eV_per_atom": 4.74, "band_gap_eV": 1.66, "gap_is_direct": false, "least_direct_gap_eV": 1.8, "density_g_per_cm3": 8.52, "volume_Å3_per_atom": 11.69, "magnetic_order": "none", "formation_energy_with_spin_orbit_eV_per_atom": -1.354, "band_gap_with_spin_orbit_eV": 1.66, "least_direct_gap_with_spin_orbit_eV": 1.81, "dimensions_of_bonding": 3, "is_polar": true, "nearest_neighbours_Å": {"Al–O": 1.86, "Pt–O": 1.97, "K–O": 2.88}, "neighbours": {"K": "10 O at 2.88 to 3.10 Å and 2 K at 3.07 Å [1 more O at 3.61 Å]", "Pt1, Pt2 and Pt3": "6 O at 1.97 to 2.09 Å [PtO₆ octahedron, angles 80 to 101°]", "Al": "6 O at 1.86 to 2.00 Å [AlO₆ octahedron, angles 76 to 107°]", "O1": "3 Pt (1 at 2.00 and 2 at 2.01 Å) and 1 K at 2.88 Å", "O2": "1 Al at 1.97 Å, 2 Pt at 2.02 Å and 2 K at 3.02 Å", "O3": "1 Al at 1.86 Å and 2 Pt at 1.99 Å", "O4 and O5": "3 Pt at 2.04 to 2.09 Å and 2 K at 2.88 to 2.95 Å", "O6": "3 Pt (2 at 1.98 and 1 at 2.02 Å)", "O7": "1 Pt at 1.98 Å, 2 Al at 2.00 Å and 2 K at 2.94 Å", "O8": "2 Al at 1.91 Å, 1 Pt at 1.97 Å and 1 K at 3.10 Å"}, "shortest_distances_of_other_pairs_Å": {"Pt–Al": 3.0, "Pt–Pt": 3.07, "Al–Al": 3.07, "K–Pt": 3.48, "K–Al": 3.68}, "lowest_mixture_of_other_formulas": [{"formula": "K2Pt3O7", "space_group": "Pnma", "share_of_atoms": 0.42, "formation_energy_eV_per_atom": -1.0, "structure_is_by_analogy": true}, {"formula": "PtO2", "space_group": "Pnnm", "share_of_atoms": 0.378, "formation_energy_eV_per_atom": -0.625, "structure_is_from": "the Materials Project"}, {"formula": "KAl11O17", "space_group": "P6_3/mmc", "share_of_atoms": 0.203, "formation_energy_eV_per_atom": -3.251, "structure_is_from": "the Materials Project"}], "energy_above_that_mixture_meV_per_atom": -20}, "notes_on_the_results": {"notes": ["The crystal's relaxation moved far from the starting structure.", "Through their 6 O, Pt1 and Pt3 each share edges with 4 Pt, and corners with 2 Pt (Pt–O–Pt 125 to 126°) and 2 Al. Through its 6 O, Pt2 shares edges with 2 Pt and 2 Al, and corners with 4 Pt (Pt–O–Pt 125 to 126°). Through its 6 O, Al shares edges with 2 Pt and 2 Al, and corners with 4 Pt. That count leaves out K.", "No moments survive from a start with parallel spins.", "The band gap is indirect, from a point near k = (0.87, 0, −0.84) to a point near k = (0, 0.42, 0.5). The least direct gap lies at the zone-boundary point k = (1, 0, 0). Here k is in the reciprocal axes of the conventional cell."]}, "run_times": {"relaxation_and_ground_state": ["The learned potential PET-MAD, first guess at the structure, which DFT may not use (13 atoms): 15 s on 4 vCPUs (AMD EPYC).", "Our DFT code, r²SCAN single point, 3 runs (13 atoms): from 12 s (48 k-points) to 41 s (288 k-points) on 4 vCPUs (Intel Xeon), summing to 79 s.", "Our DFT code, r²SCAN relaxation (13 atoms, 81 k-points, 10 steps): 8 s on 16 vCPUs (AMD EPYC).", "Our DFT code, r²SCAN single point with band energies (13 atoms, 81 k-points, bands at 140 k-points): 13 s on 16 vCPUs (AMD EPYC).", "Our DFT code, r²SCAN single point with band energies, 2 runs (13 atoms, 81 k-points): 12 s (bands at 15 k-points) and 33 s (bands at 63 k-points) on 4 vCPUs (Intel Xeon).", "Our DFT code, r²SCAN+SOC single point with band energies (13 atoms, 48 k-points, bands at 13 k-points): 9 s on 16 vCPUs (AMD EPYC).", "Together these used 17 vCPU-minutes."]}}